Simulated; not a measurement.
{"formula": "Sr2NiIrO6", "space_group": "P2_1/c", "property": "magnetic ordering temperature, exchange couplings and magnons", "method": {"name": "r²SCAN+U (U = 2.4 eV on Ni) fit to collinear orders' energies, with a classical Monte Carlo", "program": "The DFT code and UppASD 6.0.2", "known_error": "On oxides and fluorides with a U it was mostly too low, and came within a quarter of the measured ordering temperature for 7 of 9 in our first test but only 1 of 11 in a second, where it gave 0.1 to 2 times the measured one, and it was far too high for a ferromagnetic iodide."}, "notes": ["These values belong to the calculated collinear order, which may well not be the real one, and another order would have others.", "The couplings are from the energies of collinear orders, with the relaxed crystal held. 25 runs were made, in cells of up to 40 atoms. The k-meshes have 36 to 72 points. The order's distortion, which is averaged out of the structure, is left out of these runs too. It lowers the calculated order, so the model can understate that order's stability and its ordering temperature.", "The model leaves out anisotropy, which can hold a collinear order against a small gain.", "The Curie–Weiss temperature is much rougher than an ordering temperature, and can have the wrong sign where couplings compete.", "A coupling's neighbours are the number of such pairs that an atom of its first site has, on average.", "With a U the couplings and magnons may still be too strong. Classical spins order too low, which can hide that in the temperature.", "The values leave out spin–orbit coupling.", "The remaining notes are on the crystal's structure and ground state.", "With spin–orbit coupling a gap in r²SCAN+U is usually too narrow, so it needn't be nearer the real one than the gap without.", "The magnetic orders were compared without spin–orbit coupling, which is strong on Ir, and can change which is lowest.", "r²SCAN+U can choose the wrong magnetic order, or give one to a crystal that really has none."], "caution": "Some of these results are doubtful; see the notes after them.", "values": {"neel_temperature_K": null, "mean_field_temperature_K": null, "curie_weiss_temperature_K": -46, "model_keeps_the_order": false, "magnon_bandwidth_meV": null, "mean_spins_with_what_they_induce_μB": {"Ni": 2.0, "Ir": 3.0}, "chief_couplings": [{"pair": "Ni–Ir", "distance_Å": 3.93, "neighbours": 2, "spins": "parallel", "J_meV": 7.0}, {"pair": "Ni–Ir", "distance_Å": 3.93, "neighbours": 2, "spins": "half opposed", "J_meV": 5.7}, {"pair": "Ni–Ir", "distance_Å": 3.93, "neighbours": 2, "spins": "half opposed", "J_meV": 5.4}, {"pair": "Ni–Ir", "distance_Å": 6.8, "neighbours": 2, "spins": "opposed", "J_meV": -0.3}, {"pair": "Ni–Ir", "distance_Å": 6.82, "neighbours": 2, "spins": "parallel", "J_meV": -0.29}, {"pair": "Ir–Ir", "distance_Å": 5.56, "neighbours": 2, "spins": "opposed", "J_meV": -5.7}, {"pair": "Ir–Ir", "distance_Å": 5.56, "neighbours": 4, "spins": "half opposed", "J_meV": -4.0}, {"pair": "Ir–Ir", "distance_Å": 5.56, "neighbours": 4, "spins": "half opposed", "J_meV": -3.8}, {"pair": "Ir–Ir", "distance_Å": 5.56, "neighbours": 2, "spins": "parallel", "J_meV": -3.7}, {"pair": "Ir–Ir", "distance_Å": 7.87, "neighbours": 2, "spins": "opposed", "J_meV": -0.6}, {"pair": "Ni–Ni", "distance_Å": 5.56, "neighbours": 4, "spins": "half opposed", "J_meV": -0.36}, {"pair": "Ni–Ni", "distance_Å": 5.56, "neighbours": 4, "spins": "half opposed", "J_meV": -0.3}, {"pair": "Ni–Ni", "distance_Å": 7.87, "neighbours": 2, "spins": "opposed", "J_meV": -8.7}, {"pair": "Ni–Ni", "distance_Å": 7.87, "neighbours": 2, "spins": "parallel", "J_meV": -4.5}]}, "structure": {"cell": {"a": 5.58, "b": 5.548, "c": 9.641, "beta": 125.27}, "sites": [["Sr", "4e", 0.2525, 0.019, 0.7497], ["Ni", "2a", 0, 0, 0], ["Ir", "2d", 0.5, 0, 0.5], ["O", "4e", 0.2084, 0.0036, 0.2575], ["O", "4e", 0.2591, 0.7177, 0.0263], ["O", "4e", 0.3098, 0.2307, 0.0257]], "relaxed_in": "r²SCAN+U (U = 2.4 eV on Ni)", "starting_structure": "a calculated one from the Alexandria database"}, "ground_state": {"method": "r²SCAN+U", "program": "dft", "energy_above_hull_meV_per_atom": 0, "magnetic_order": "antiferromagnetic"}, "notes_on_the_results": {"notes": ["They are fitted to E = −Σ J e·e over pairs of unit vectors, so a positive J favours parallel spins. There are 16 couplings, out to 7.9 Å, which take in those of longer bonds. Of the couplings, 2 are too small to tell from none, and taken as none. The fit has no separate term for 5 bonds within that reach, the shortest at 6.80 Å, so their couplings are either missing or taken in by others. The fit misses the energies by 0.24 meV per spin, where those energies span 48 meV per spin.", "All of one atom's couplings add up to: Ni +22.4, Ir +19.1 meV. In such a sum each counts as positive where it favours this order. In the model, parallel spins lie 13 meV per spin above this order, with the structure held.", "Cooled in UppASD, the model ends in a spiral or canted state, 3.0 meV per spin below this order. That gain is 22.4% of the cooled state's energy. In that state the Ni–Ir pairs at 3.93 Å that are parallel in this order have a mean cosine of +0.23, and the Ni–Ir pairs at 3.93 Å that are opposed in this order have a mean cosine of +0.26.", "In a classical Monte Carlo (UppASD) the cooled state orders at 58 K, against 118 K in mean field. Since that state isn't the collinear order that was calculated, neither of its temperatures is given as a value.", "With the same couplings, quantum spins that all had one S would have mean-field and Curie–Weiss temperatures (S + 1)/S times as large as these classical ones. But the model's moments differ in size, and if the real spins do too, no such factor holds.", "The remaining notes are on the crystal's structure and ground state.", "In its magnetic order, a distortion shifts atoms by up to 0.02 Å, which is averaged out in the structure that is given.", "The ground state's band edges weren't searched for again with spin–orbit coupling, so its gap with that may be too wide.", "The crystal has moments on Ir, which has no U, and in our tests on such compounds the gap in r²SCAN+U was typically a third of HSE06's."]}, "run_times": {"this_property": ["r²SCAN+U single point, 25 runs (spin-polarised): from 18 s (20 atoms, 72 k-points) to 2.2 min (40 atoms, 54 k-points) on 16 vCPUs (AMD EPYC), summing to 20 min.", "UppASD, classical Heisenberg Monte Carlo temperature scan with the model's ground state (8 spins and 92 couplings per cell, supercells of some thousands of spins): 29 s on 16 vCPUs (Intel Xeon).", "Together these used 5.5 vCPU-hours."]}}